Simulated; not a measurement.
{"material": "amorphous SiO₂/largely crystalline HfO₂ with an oxide layer of 75% In and 25% V", "family": "dipole layers between amorphous silica and largely crystalline hafnia", "design": {"dopant": "In", "codopant": "V", "share": 25}, "added_cations_1e14_per_cm2": {"In": 5.44, "V": 1.81}, "method": "Learned potentials made this structure. NEP89 quenched the two films, and PET-MAD relaxed them, and then, with every mass set to 25 u, melted the middle of the stack at 5000 K, held it at 3200 K for 4.5 ps, cooled it to 1400 K in 9 ps and then to 100 K, and relaxed it. r²SCAN at 500 eV (PAW, Γ point, dipole correction) then relaxed it for up to 12 steps, towards 0.12 eV/Å. Atoms tagged 0 stayed where the potentials put them, and those tagged 2 moved as one body. The undoped stacks' and crystalline oxides' values were calculated beforehand in the DFT code, with the same PAW files. A threshold shift is the vacuum step of a blank, which is the same stack with a layer of HfO₂, less this stack's.", "check_against_measurements": "This method missed its check: for six elements, differences between mean shifts were 0.32 V off, where 0.25 was allowed and predicting no change gives 0.44. That supports a large change's direction, and not its size. The other quantities are unchecked. No measured shift was compared for In. No measured shift was compared for V.", "limits": "There is no silicon channel, gate metal or fixed charge, and the layer was put at the interface by hand. The potentials have no explicit long-range electrostatics. PET-MAD's energies favour large dipoles more than r²SCAN's do, so it probably exaggerates differences between layers. The slab's free faces can set its gap. The melt's height is fixed by an assumed volume for each oxide, which the added thickness mostly repeats.", "note": "This is one small glass. Its step scatters from glass to glass by 0.6 to 1.2 V, depending on the layer, so only the mean of many is a prediction. A state's shares are as the DFT code divides it among the atoms, and another division would give other shares.", "zero_of_the_shifts": "The blank only adds HfO₂ to HfO₂, which should shift nothing, yet its vacuum step lies 0.26 ± 0.05 V from that of the stack with no layer, for an unknown cause. So the zero of these shifts is unsure by about that much, and those from the blank were mostly more negative than the measured ones. This layer's mean shift is negative from the blank and positive from the stack with no layer, so the calculation doesn't show which way it moves a threshold.", "threshold_shift_of_all_cells_V": {"mean": -0.093, "standard_error": 0.066, "cells": 123, "mean_from_the_stack_with_no_layer": 0.174}, "r2SCAN": {"vacuum_step_hafnia_less_silica_eV": -0.986, "slab_gap_eV": 2.546, "highest_filled_state_shares": {"O": 0.94, "Si": 0.0, "Hf": 0.05, "In": 0.01, "V": 0.0}, "lowest_empty_state_shares": {"O": 0.27, "Si": 0.01, "Hf": 0.04, "In": 0.01, "V": 0.67}, "threshold_shift_V": -0.507, "largest_force_left_eV_per_angstrom": 0.05, "dopants": {"In": {"effective_coordination_number": 4.17, "oxygen_bond_angstrom": 2.108, "share_of_its_oxygens_on_Si": 0.43, "share_of_its_oxygens_on_Hf": 0.61}, "V": {"effective_coordination_number": 3.8, "oxygen_bond_angstrom": 1.704, "share_of_its_oxygens_on_Si": 0.12, "share_of_its_oxygens_on_Hf": 0.75}}, "Si_O_Si_bridges": 41, "oxygens_on_one_Si": 14, "O_O_bonds": 0}, "HSE06_on_that_structure": {"vacuum_step_hafnia_less_silica_eV": -1.058, "slab_gap_eV": 3.767}, "structure_from_the_learned_potentials": {"cell_angstrom": [10.5, 10.5, 29.0], "elements": "O Si Si O O Si Si O O Si O O Si O O O O O Si O O O O O O O O O Si O O Si O O O Si Si O O O Si O O O Si O O Si O O Si Si Si O Si O O O O Si O O Si Si Si O Si Si O O O O Hf Hf O Hf Hf O O O Hf Hf O O O O O O O O O O Hf O O O Hf Hf Hf O O O O O O Hf O Hf O O O O O O O O O Hf Hf Hf O O O Hf O O O Hf O O Hf Hf Hf O O Hf O O Hf O O Hf O Hf O O O O In O In O O O V O O In O In O V O O In In", "tags": "1000101111101001001100001010101011101111000010000101110001101010001001101211121122121222121222211212211122211212112222212111111212112122221111221111111111111111111111", "positions_angstrom": [[10.443, 0.155, 9.789], [2.773, 7.508, 5.984], [5.548, 6.995, 6.788], [3.584, 1.217, 7.73], [2.598, 1.68, 10.134], [3.217, 6.475, 8.495], [0.06, 4.882, 10.415], [8.328, 1.29, 14.324], [4.439, 10.334, 10.081], [5.131, 9.464, 11.291], [8.365, 2.491, 9.108], [2.497, 7.604, 7.584], [9.506, 0.71, 15.266], [8.548, 8.969, 5.826], [0.393, 4.509, 6.563], [2.352, 7.64, 12.27], [6.854, 7.806, 7.3], [10.115, 5.268, 8.926], [3.933, 1.234, 9.356], [5.42, 7.965, 10.829], [9.142, 8.653, 8.397], [6.147, 5.694, 6.027], [2.276, 0.732, 5.597], [8.913, 0.657, 7.364], [1.353, 3.958, 10.38], [10.33, 0.14, 5.219], [1.149, 9.956, 12.222], [8.212, 4.478, 7.27], [0.118, 0.373, 11.404], [4.796, 1.503, 5.447], [9.294, 4.119, 11.092], [2.027, 4.667, 6.517], [2.814, 6.797, 10.034], [9.1, 0.028, 11.917], [5.111, 2.295, 9.727], [0.05, 9.358, 8.817], [5.401, 3.88, 9.495], [4.344, 9.357, 12.729], [6.451, 10.242, 11.976], [7.331, 4.973, 13.178], [6.69, 4.342, 6.728], [7.545, 0.778, 5.103], [4.416, 7.71, 5.832], [2.776, 3.269, 6.107], [7.7, 0.497, 11.312], [5.593, 3.934, 7.87], [2.401, 5.958, 5.549], [9.656, 5.201, 7.379], [9.346, 6.672, 6.768], [7.649, 2.172, 11.633], [8.824, 0.057, 5.832], [1.91, 2.684, 11.222], [1.514, 7.363, 10.899], [0.844, 8.352, 9.829], [1.202, 10.078, 5.924], [2.55, 5.073, 8.005], [4.798, 6.534, 8.149], [0.413, 6.228, 11.236], [4.341, 4.818, 10.205], [6.364, 1.635, 5.86], [6.823, 4.274, 10.202], [6.475, 1.238, 7.442], [8.065, 3.314, 10.462], [3.366, 1.736, 6.214], [7.773, 1.135, 8.426], [0.888, 9.844, 7.515], [6.362, 5.965, 13.994], [8.456, 7.984, 7.092], [6.737, 3.186, 5.615], [2.857, 3.16, 12.39], [7.49, 0.215, 9.721], [1.851, 8.677, 5.331], [4.376, 3.641, 19.673], [4.527, 2.174, 23.471], [9.766, 2.192, 19.963], [8.145, 3.555, 19.739], [0.953, 8.358, 19.773], [2.776, 1.025, 23.895], [0.918, 4.009, 17.851], [7.63, 1.7, 18.842], [2.774, 10.091, 22.368], [6.279, 10.09, 22.366], [9.802, 4.621, 20.273], [4.526, 3.427, 21.889], [3.371, 0.66, 14.216], [6.279, 8.717, 23.836], [9.777, 8.716, 23.847], [8.038, 8.679, 21.884], [8.598, 3.889, 15.361], [2.774, 6.278, 23.896], [8.073, 9.64, 18.206], [4.527, 0.702, 22.08], [9.774, 4.836, 22.372], [8.026, 5.955, 22.076], [6.278, 1.025, 23.894], [2.534, 9.882, 20.245], [6.263, 0.232, 18.432], [4.526, 7.424, 23.468], [7.515, 3.022, 13.746], [1.018, 8.678, 21.884], [8.029, 3.429, 21.887], [1.091, 1.445, 18.364], [6.36, 9.909, 20.221], [4.841, 1.669, 18.787], [1.026, 0.706, 22.079], [2.773, 4.838, 22.374], [4.525, 5.952, 22.081], [0.994, 3.331, 19.767], [6.277, 4.259, 20.226], [6.278, 3.466, 23.842], [2.776, 2.292, 20.045], [8.029, 0.705, 22.076], [9.786, 7.356, 19.436], [2.864, 0.246, 16.811], [1.025, 3.427, 21.892], [2.772, 8.718, 23.836], [6.276, 6.277, 23.895], [8.029, 2.172, 23.47], [6.276, 4.838, 22.371], [2.821, 8.601, 16.942], [4.528, 8.677, 21.884], [9.889, 9.847, 20.208], [0.495, 1.21, 14.822], [10.38, 8.162, 16.314], [9.432, 1.413, 16.764], [0.781, 9.186, 17.865], [9.171, 6.535, 16.227], [8.028, 7.424, 23.467], [2.732, 7.57, 18.947], [9.772, 3.464, 23.846], [9.55, 0.712, 18.659], [2.435, 9.324, 13.562], [1.023, 7.425, 23.469], [2.682, 4.714, 20.286], [9.773, 6.273, 23.896], [9.777, 10.086, 22.37], [9.776, 1.021, 23.897], [1.024, 5.953, 22.08], [2.978, 0.719, 18.883], [8.013, 4.591, 17.926], [4.201, 4.661, 18.032], [8.069, 8.34, 19.796], [2.776, 3.467, 23.847], [1.026, 2.171, 23.474], [5.681, 2.77, 13.991], [4.458, 9.47, 18.238], [6.476, 7.254, 19.59], [6.538, 5.611, 15.62], [5.713, 9.129, 14.444], [3.905, 8.502, 15.284], [4.613, 8.024, 19.818], [4.162, 2.459, 16.099], [4.781, 5.633, 13.502], [0.536, 1.904, 11.671], [4.115, 0.886, 15.715], [6.696, 7.53, 13.796], [9.316, 9.6, 15.483], [3.799, 3.631, 14.108], [1.629, 6.951, 16.653], [2.486, 5.171, 17.133], [2.199, 4.018, 15.383], [8.104, 5.169, 16.348], [5.738, 0.114, 15.958], [1.38, 8.887, 15.186], [0.958, 2.516, 16.337], [4.391, 6.367, 11.558]]}, "structure_after_r2SCAN": {"cell_angstrom": [10.5, 10.5, 29.0], "elements": "O Si Si O O Si Si O O Si O O Si O O O O O Si O O O O O O O O O Si O O Si O O O Si Si O O O Si O O O Si O O Si O O Si Si Si O Si O O O O Si O O Si Si Si O Si Si O O O O Hf Hf O Hf Hf O O O Hf Hf O O O O O O O O O O Hf O O O Hf Hf Hf O O O O O O Hf O Hf O O O O O O O O O Hf Hf Hf O O O Hf O O O Hf O O Hf Hf Hf O O Hf O O Hf O O Hf O Hf O O O O In O In O O O V O O In O In O V O O In In", "tags": "1000101111101001001100001010101011101111000010000101110001101010001001101211121122121222121222211212211122211212112222212111111212112122221111221111111111111111111111", "positions_angstrom": [[10.355, 0.147, 9.771], [2.773, 7.508, 5.984], [5.548, 6.995, 6.788], [3.584, 1.217, 7.73], [2.498, 1.636, 10.095], [3.217, 6.475, 8.495], [-0.042, 4.843, 10.421], [7.505, 0.974, 14.15], [4.326, 10.291, 10.034], [4.956, 9.421, 11.275], [8.339, 2.483, 9.134], [2.497, 7.604, 7.584], [8.769, 0.44, 15.014], [8.548, 8.969, 5.826], [0.393, 4.509, 6.563], [2.246, 7.539, 12.241], [6.854, 7.806, 7.3], [10.115, 5.268, 8.926], [3.86, 1.214, 9.353], [5.19, 7.9, 10.868], [9.142, 8.653, 8.397], [6.147, 5.694, 6.027], [2.276, 0.732, 5.597], [8.913, 0.657, 7.364], [1.227, 3.898, 10.34], [10.33, 0.14, 5.219], [0.959, 9.836, 12.125], [8.212, 4.478, 7.27], [-0.027, 0.344, 11.388], [4.796, 1.503, 5.447], [9.186, 4.105, 11.109], [2.027, 4.667, 6.517], [2.714, 6.74, 10.01], [8.956, 0.033, 11.905], [5.028, 2.282, 9.738], [0.05, 9.358, 8.817], [5.334, 3.862, 9.48], [4.142, 9.433, 12.708], [6.309, 10.159, 11.89], [6.851, 4.851, 13.149], [6.69, 4.342, 6.728], [7.545, 0.778, 5.103], [4.416, 7.71, 5.832], [2.776, 3.269, 6.107], [7.547, 0.458, 11.288], [5.593, 3.934, 7.87], [2.401, 5.958, 5.549], [9.656, 5.201, 7.379], [9.346, 6.672, 6.768], [7.45, 2.138, 11.599], [8.824, 0.057, 5.832], [1.789, 2.628, 11.17], [1.419, 7.304, 10.859], [0.815, 8.332, 9.804], [1.202, 10.078, 5.924], [2.55, 5.073, 8.005], [4.798, 6.534, 8.149], [0.305, 6.195, 11.233], [4.26, 4.81, 10.149], [6.364, 1.635, 5.86], [6.744, 4.26, 10.198], [6.475, 1.238, 7.442], [7.966, 3.292, 10.479], [3.366, 1.736, 6.214], [7.773, 1.135, 8.426], [0.888, 9.844, 7.515], [5.899, 5.823, 14.012], [8.456, 7.984, 7.092], [6.737, 3.186, 5.615], [2.738, 3.142, 12.313], [7.432, 0.199, 9.689], [1.851, 8.677, 5.331], [3.583, 3.287, 19.465], [3.708, 1.804, 23.247], [8.972, 1.838, 19.749], [7.346, 3.193, 19.559], [0.137, 8.01, 19.543], [1.957, 0.655, 23.671], [0.092, 3.778, 17.653], [6.844, 1.394, 18.608], [1.955, 9.721, 22.144], [5.46, 9.72, 22.142], [9.002, 4.263, 20.066], [3.708, 3.057, 21.666], [2.862, 0.6, 14.139], [5.46, 8.347, 23.612], [8.958, 8.346, 23.624], [7.219, 8.309, 21.661], [8.134, 3.601, 15.278], [1.956, 5.908, 23.673], [7.275, 9.321, 17.982], [3.708, 0.332, 21.856], [8.955, 4.466, 22.148], [7.207, 5.585, 21.853], [5.459, 0.655, 23.67], [1.717, 9.509, 20.013], [5.497, -0.059, 18.234], [3.707, 7.054, 23.244], [6.966, 2.866, 13.69], [0.2, 8.308, 21.661], [7.21, 3.059, 21.664], [0.306, 1.17, 18.131], [5.578, 9.558, 20.013], [4.03, 1.344, 18.598], [0.207, 0.336, 21.855], [1.954, 4.468, 22.151], [3.706, 5.582, 21.858], [0.183, 3.004, 19.556], [5.471, 3.897, 20.006], [5.459, 3.096, 23.618], [1.962, 1.949, 19.878], [7.21, 0.335, 21.852], [8.982, 7.015, 19.266], [2.177, 0.036, 16.629], [0.206, 3.057, 21.668], [1.953, 8.348, 23.612], [5.457, 5.907, 23.671], [7.21, 1.802, 23.246], [5.457, 4.468, 22.148], [2.204, 8.365, 16.69], [3.709, 8.307, 21.661], [9.093, 9.501, 19.971], [-0.317, 1.111, 14.55], [9.817, 7.934, 15.969], [8.666, 1.035, 16.541], [0.008, 8.86, 17.616], [8.644, 6.271, 16.129], [7.209, 7.054, 23.244], [1.932, 7.187, 18.659], [8.953, 3.094, 23.622], [8.774, 0.377, 18.431], [2.183, 9.182, 13.499], [0.204, 7.055, 23.245], [1.851, 4.372, 20.046], [8.954, 5.903, 23.673], [8.958, 9.716, 22.146], [8.957, 0.651, 23.673], [0.205, 5.583, 21.857], [2.151, 0.409, 18.71], [7.386, 4.329, 17.808], [3.44, 4.378, 17.871], [7.257, 8.008, 19.568], [1.957, 3.097, 23.623], [0.207, 1.801, 23.25], [5.158, 2.733, 14.036], [3.671, 9.146, 18.066], [5.674, 6.921, 19.323], [6.048, 5.379, 15.609], [5.388, 9.079, 14.454], [3.46, 8.39, 15.14], [3.802, 7.66, 19.599], [3.523, 2.331, 16.058], [4.32, 5.552, 13.55], [0.436, 1.853, 11.67], [3.495, 0.763, 15.685], [6.26, 7.387, 13.868], [8.679, 9.31, 15.112], [3.267, 3.592, 14.191], [1.038, 6.729, 16.25], [1.691, 5.001, 17.117], [1.524, 3.852, 15.29], [7.609, 4.9, 16.265], [5.136, -0.013, 15.995], [0.894, 8.799, 14.986], [0.146, 2.377, 16.082], [4.202, 6.274, 11.585]]}, "run_times": ["melt and quench of 2 cells with the learned potential PET-MAD, 64 runs (166 atoms): 2,128 to 5,548 s each on 4 vCPUs (AMD EPYC, Intel Xeon).", "r²SCAN relaxation, 127 runs (166 atoms): 118 to 1,987 s each on 16 vCPUs (AMD EPYC, Intel Xeon).", "HSE06 single point, 4 runs (166 atoms): 522 to 996 s each on 16 vCPUs (AMD EPYC, Intel Xeon)."]}